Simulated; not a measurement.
{"formula": "C10H12N2O3S", "space_group": "P-1", "property": "electric field gradients and quadrupole couplings", "method": {"name": "r²SCAN+rVV10", "program": "dft", "known_error": "In our tests on 74 crystals, 83 quadrupole couplings of various elements lay typically 10% from the measured ones, and within 25% four times in five, though small ones can be far off."}, "notes": ["The gradients are for atoms at rest. Vzz is the tensor's principal value of largest size. A coupling is the size of eQVzz/h, for the isotope's tabulated quadrupole moment Q (Stone, IAEA, INDC(NDS)-0833, 2021). A site's number counts its element's sites in the structure's order.", "Our tests had no ²H, and no ¹⁴N in a molecule. Where water or a CH₃, NH₃ or NH₄ group turns, a measured coupling is an average, and can be far smaller.", "The remaining notes are on the crystal's structure and ground state.", "In a crystal of molecules, the gap in r²SCAN+rVV10 was typically 35 to 45% narrower than by G₀W₀ in our tests."], "caution": "Some of these results are doubtful; see the notes after them.", "values": {"sites": {"C1": {"Vzz_1e21_V_per_m2": 3.3, "asymmetry": 0.22}, "C2": {"Vzz_1e21_V_per_m2": 2.36, "asymmetry": 0.48}, "C3": {"Vzz_1e21_V_per_m2": -3.2, "asymmetry": 0.33}, "C4": {"Vzz_1e21_V_per_m2": 2.37, "asymmetry": 0.35}, "C5": {"Vzz_1e21_V_per_m2": -2.76, "asymmetry": 0.89}, "C6": {"Vzz_1e21_V_per_m2": 3.45, "asymmetry": 0.22}, "C7": {"Vzz_1e21_V_per_m2": 0.75, "asymmetry": 0.35}, "C8": {"Vzz_1e21_V_per_m2": 0.71, "asymmetry": 0.38}, "C9": {"Vzz_1e21_V_per_m2": 5.72, "asymmetry": 0.18}, "C10": {"Vzz_1e21_V_per_m2": -2.28, "asymmetry": 0.82}, "H1": {"Vzz_1e21_V_per_m2": 2.9, "asymmetry": 0.04, "isotope": "2H", "quadrupole_coupling_size_MHz": 0.2, "highest_NQR_line_MHz": 0.152}, "H2": {"Vzz_1e21_V_per_m2": 2.91, "asymmetry": 0.06, "isotope": "2H", "quadrupole_coupling_size_MHz": 0.201, "highest_NQR_line_MHz": 0.154}, "H3": {"Vzz_1e21_V_per_m2": 2.78, "asymmetry": 0.03, "isotope": "2H", "quadrupole_coupling_size_MHz": 0.192, "highest_NQR_line_MHz": 0.146}, "H4": {"Vzz_1e21_V_per_m2": 2.82, "asymmetry": 0.03, "isotope": "2H", "quadrupole_coupling_size_MHz": 0.195, "highest_NQR_line_MHz": 0.148}, "H5": {"Vzz_1e21_V_per_m2": 2.84, "asymmetry": 0.1, "isotope": "2H", "quadrupole_coupling_size_MHz": 0.196, "highest_NQR_line_MHz": 0.152}, "H6": {"Vzz_1e21_V_per_m2": 2.78, "asymmetry": 0.02, "isotope": "2H", "quadrupole_coupling_size_MHz": 0.192, "highest_NQR_line_MHz": 0.145}, "H7": {"Vzz_1e21_V_per_m2": 2.8, "asymmetry": 0.04, "isotope": "2H", "quadrupole_coupling_size_MHz": 0.194, "highest_NQR_line_MHz": 0.147}, "H8": {"Vzz_1e21_V_per_m2": 2.83, "asymmetry": 0.04, "isotope": "2H", "quadrupole_coupling_size_MHz": 0.196, "highest_NQR_line_MHz": 0.149}, "H9": {"Vzz_1e21_V_per_m2": 2.8, "asymmetry": 0.02, "isotope": "2H", "quadrupole_coupling_size_MHz": 0.194, "highest_NQR_line_MHz": 0.146}, "H10": {"Vzz_1e21_V_per_m2": 2.83, "asymmetry": 0.01, "isotope": "2H", "quadrupole_coupling_size_MHz": 0.195, "highest_NQR_line_MHz": 0.147}, "H11": {"Vzz_1e21_V_per_m2": 3.07, "asymmetry": 0.22, "isotope": "2H", "quadrupole_coupling_size_MHz": 0.212, "highest_NQR_line_MHz": 0.171}, "H12": {"Vzz_1e21_V_per_m2": 2.66, "asymmetry": 0.07, "isotope": "2H", "quadrupole_coupling_size_MHz": 0.184, "highest_NQR_line_MHz": 0.141}, "O1": {"Vzz_1e21_V_per_m2": 15.5, "asymmetry": 0.36, "isotope": "17O", "quadrupole_coupling_size_MHz": 9.57, "highest_NQR_line_MHz": 2.8}, "O2": {"Vzz_1e21_V_per_m2": -21.8, "asymmetry": 0.73, "isotope": "17O", "quadrupole_coupling_size_MHz": 13.5, "highest_NQR_line_MHz": 3.74}, "O3": {"Vzz_1e21_V_per_m2": -21.9, "asymmetry": 0.69, "isotope": "17O", "quadrupole_coupling_size_MHz": 13.6, "highest_NQR_line_MHz": 3.78}, "N1": {"Vzz_1e21_V_per_m2": -6.93, "asymmetry": 0.48, "Vzz_axis": "at 89° to the line to its nearest atom, an H", "isotope": "14N", "quadrupole_coupling_size_MHz": 3.42, "highest_NQR_line_MHz": 2.98}, "N2": {"Vzz_1e21_V_per_m2": -2.35, "asymmetry": 0.2, "Vzz_axis": "at 61° to its shortest bond (to O)", "isotope": "14N", "quadrupole_coupling_size_MHz": 1.16, "highest_NQR_line_MHz": 0.929}, "S": {"Vzz_1e21_V_per_m2": 20.0, "asymmetry": 0.82, "isotope": "33S", "quadrupole_coupling_size_MHz": 33.6, "highest_NQR_line_MHz": 18.6}}}, "structure": {"cell": {"a": 7.26, "b": 8.098, "c": 10.052, "alpha": 111.27, "beta": 97.34, "gamma": 95.85}, "sites": [["C", "2i", 0.0319, 0.236, 0.1898], ["C", "2i", 0.0337, 0.2431, 0.9132], ["C", "2i", 0.1186, 0.7092, 0.0157], ["C", "2i", 0.1159, 0.7117, 0.8763], ["C", "2i", 0.1822, 0.1902, 0.1182], ["C", "2i", 0.1846, 0.1944, 0.9814], ["C", "2i", 0.2137, 0.9148, 0.5393], ["C", "2i", 0.2747, 0.5999, 0.4871], ["C", "2i", 0.3136, 0.7671, 0.4552], ["C", "2i", 0.3486, 0.6639, 0.2038], ["H", "2i", 0.0329, 0.2293, 0.2952], ["H", "2i", 0.0354, 0.2449, 0.8066], ["H", "2i", 0.0624, 0.8678, 0.5189], ["H", "2i", 0.1232, 0.5543, 0.4671], ["H", "2i", 0.2353, 0.6777, 0.8233], ["H", "2i", 0.2682, 0.9551, 0.6548], ["H", "2i", 0.2377, 0.0316, 0.5106], ["H", "2i", 0.3036, 0.1581, 0.9284], ["H", "2i", 0.3306, 0.6314, 0.6011], ["H", "2i", 0.342, 0.4918, 0.422], ["H", "2i", 0.3598, 0.6, -0.0054], ["H", "2i", 0.4644, 0.8125, 0.4731], ["O", "2i", 0.2419, 0.7269, 0.3008], ["O", "2i", 0.3191, 0.1092, 0.2998], ["O", "2i", 0.482, 0.1211, 0.1363], ["N", "2i", 0.2781, 0.6556, 0.0697], ["N", "2i", 0.3378, 0.1367, 0.1889], ["S", "2i", 0.4439, 0.402, 0.7669]], "relaxed_in": "r²SCAN+rVV10", "starting_structure": "a measured one from the Crystallography Open Database"}, "ground_state": {"method": "r²SCAN+rVV10", "program": "dft", "energy_above_hull_meV_per_atom": 301, "magnetic_order": "none"}, "notes_on_the_results": {"notes": ["By Löwdin's projections, N1's p orbital along the axis of Vzz holds 1.55 electrons, and the two across it 1.24 each on average; N2's p orbital along the axis of Vzz holds 1.13 electrons, and the two across it 1.06 each on average. These counts move charge from anions to cations, so they compare only between sites with like neighbours, and to about 0.03 electron. In our tests such counts followed large changes of a gradient, but not always those of about 10%.", "Where the asymmetry is near 1, Vzz's sign and axis say little.", "The remaining notes are on the crystal's structure and ground state.", "Its volume ends 5% smaller than in the measured structure from which it began. The calculation leaves out thermal and zero-point expansion."]}, "run_times": {"this_property": ["r²SCAN+rVV10 single point with electric field gradients (56 atoms, 96 k-points): 39 s on 16 vCPUs (Intel Xeon).", "r²SCAN+rVV10 single point (56 atoms, 96 k-points): 43 s on 16 vCPUs (AMD EPYC).", "Together these used 22 vCPU-minutes."]}}